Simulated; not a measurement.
{"formula": "Ca4LaO(BO3)3", "space_group": "Cm", "property": "infrared spectrum", "method": {"name": "r²SCAN, from the harmonic vibrations at Γ and the Born charges", "program": "dft", "known_error": "In our tests of r²SCAN on 200 measured infrared and Raman lines of 41 crystals, half of the frequencies were within 1.6% and nine in ten within 7%, soft ones worst, but no intensity was compared with a measurement."}, "notes": ["By symmetry, the optical modes are 27A′ + 24A″, seen in both Raman and infrared spectra.", "Only a few kinds of bond are examined in naming a mode's motion, so it may also stretch others.", "The lines are at their harmonic, transverse frequencies. Stability away from Γ wasn't calculated. Intensities are areas, averaged over directions and for a mole of the formula as it's written. A relative one has the largest as 100. Brackets give the direction of the field that is absorbed. Only the main shares of the kinetic energy are given.", "The remaining notes are on the crystal's structure and ground state.", "The gap in r²SCAN is typically 20 to 30% too narrow, by our tests."], "caution": "Some of these results are doubtful; see the notes after them.", "values": {"infrared_active_lines": 51, "strongest_line_cm-1": 1248, "its_intensity_km_per_mol": 2971, "total_intensity_km_per_mol": 13645, "highest_polar_longitudinal_frequency_cm-1": 1354, "lines": [{"frequency_cm-1": 23, "symmetry": "A″ (∥ b)", "relative_intensity": 0, "raman_active": true, "kinetic_energy": "O 52%, Ca 26%, La 22%"}, {"frequency_cm-1": 98, "symmetry": "A′ (⊥ b)", "relative_intensity": 1, "raman_active": true, "kinetic_energy": "La 60%, O 20%, Ca 17%"}, {"frequency_cm-1": 100, "symmetry": "A″ (∥ b)", "relative_intensity": 5, "raman_active": true, "kinetic_energy": "Ca 50%, O 48%"}, {"frequency_cm-1": 109, "symmetry": "A′ (⊥ b)", "relative_intensity": 1, "raman_active": true, "kinetic_energy": "Ca 55%, O 40%"}, {"frequency_cm-1": 118, "symmetry": "A″ (∥ b)", "relative_intensity": 6, "raman_active": true, "kinetic_energy": "Ca 51%, O 43%"}, {"frequency_cm-1": 130, "symmetry": "A′ (⊥ b)", "relative_intensity": 0, "raman_active": true, "kinetic_energy": "O 39%, La 35%, Ca 20%"}, {"frequency_cm-1": 136, "symmetry": "A″ (∥ b)", "relative_intensity": 0, "raman_active": true, "kinetic_energy": "Ca 59%, O 32%"}, {"frequency_cm-1": 147, "symmetry": "A′ (⊥ b)", "relative_intensity": 0, "raman_active": true, "kinetic_energy": "Ca 67%, La 16%, O 15%"}, {"frequency_cm-1": 163, "symmetry": "A″ (∥ b)", "relative_intensity": 0, "raman_active": true, "kinetic_energy": "O 38%, Ca 35%, La 24%"}, {"frequency_cm-1": 176, "symmetry": "A′ (⊥ b)", "relative_intensity": 7, "raman_active": true, "kinetic_energy": "O 69%, Ca 27%"}, {"frequency_cm-1": 196, "symmetry": "A″ (∥ b)", "relative_intensity": 2, "raman_active": true, "kinetic_energy": "Ca 47%, O 46%"}, {"frequency_cm-1": 203, "symmetry": "A″ (∥ b)", "relative_intensity": 5, "raman_active": true, "kinetic_energy": "O 61%, Ca 27%"}, {"frequency_cm-1": 222, "symmetry": "A″ (∥ b)", "relative_intensity": 11, "raman_active": true, "kinetic_energy": "O 61%, Ca 27%", "motion": "shifts BO₃ groups"}, {"frequency_cm-1": 226, "symmetry": "A′ (⊥ b)", "relative_intensity": 0, "raman_active": true, "kinetic_energy": "O 78%"}, {"frequency_cm-1": 237, "symmetry": "A′ (⊥ b)", "relative_intensity": 14, "raman_active": true, "kinetic_energy": "O 63%, Ca 28%"}, {"frequency_cm-1": 238, "symmetry": "A′ (⊥ b)", "relative_intensity": 12, "raman_active": true, "kinetic_energy": "O 73%"}, {"frequency_cm-1": 243, "symmetry": "A″ (∥ b)", "relative_intensity": 1, "raman_active": true, "kinetic_energy": "O 52%, Ca 42%"}, {"frequency_cm-1": 247, "symmetry": "A′ (⊥ b)", "relative_intensity": 5, "raman_active": true, "kinetic_energy": "O 49%, Ca 48%"}, {"frequency_cm-1": 264, "symmetry": "A′ (⊥ b)", "relative_intensity": 14, "raman_active": true, "kinetic_energy": "Ca 48%, O 46%"}, {"frequency_cm-1": 265, "symmetry": "A″ (∥ b)", "relative_intensity": 0, "raman_active": true, "kinetic_energy": "O 76%, Ca 22%", "motion": "turns BO₃ groups"}, {"frequency_cm-1": 271, "symmetry": "A″ (∥ b)", "relative_intensity": 5, "raman_active": true, "kinetic_energy": "O 72%, Ca 26%", "motion": "turns BO₃ groups"}, {"frequency_cm-1": 282, "symmetry": "A′ (⊥ b)", "relative_intensity": 3, "raman_active": true, "kinetic_energy": "O 47%, Ca 46%"}, {"frequency_cm-1": 287, "symmetry": "A′ (⊥ b)", "relative_intensity": 11, "raman_active": true, "kinetic_energy": "O 47%, Ca 33%"}, {"frequency_cm-1": 289, "symmetry": "A″ (∥ b)", "relative_intensity": 0, "raman_active": true, "kinetic_energy": "O 61%, Ca 28%"}, {"frequency_cm-1": 292, "symmetry": "A″ (∥ b)", "relative_intensity": 4, "raman_active": true, "kinetic_energy": "O 58%, Ca 34%"}, {"frequency_cm-1": 293, "symmetry": "A′ (⊥ b)", "relative_intensity": 2, "raman_active": true, "kinetic_energy": "O 65%, Ca 31%"}, {"frequency_cm-1": 307, "symmetry": "A′ (⊥ b)", "relative_intensity": 27, "raman_active": true, "kinetic_energy": "O 49%, Ca 44%"}, {"frequency_cm-1": 308, "symmetry": "A″ (∥ b)", "relative_intensity": 6, "raman_active": true, "kinetic_energy": "O 71%, Ca 23%"}, {"frequency_cm-1": 325, "symmetry": "A″ (∥ b)", "relative_intensity": 11, "raman_active": true, "kinetic_energy": "Ca 59%, O 36%"}, {"frequency_cm-1": 326, "symmetry": "A′ (⊥ b)", "relative_intensity": 5, "raman_active": true, "kinetic_energy": "O 57%, Ca 41%"}, {"frequency_cm-1": 345, "symmetry": "A′ (⊥ b)", "relative_intensity": 18, "raman_active": true, "kinetic_energy": "O 96%", "motion": "stretches La–O"}, {"frequency_cm-1": 385, "symmetry": "A″ (∥ b)", "relative_intensity": 5, "raman_active": true, "kinetic_energy": "O 90%"}, {"frequency_cm-1": 446, "symmetry": "A′ (⊥ b)", "relative_intensity": 11, "raman_active": true, "kinetic_energy": "O 93%", "motion": "stretches La–O"}, {"frequency_cm-1": 587, "symmetry": "A″ (∥ b)", "relative_intensity": 1, "raman_active": true, "kinetic_energy": "O 89%", "motion": "bends BO₃ groups"}, {"frequency_cm-1": 592, "symmetry": "A″ (∥ b)", "relative_intensity": 0, "raman_active": true, "kinetic_energy": "O 90%", "motion": "bends BO₃ groups"}, {"frequency_cm-1": 594, "symmetry": "A′ (⊥ b)", "relative_intensity": 0, "raman_active": true, "kinetic_energy": "O 89%", "motion": "bends BO₃ groups"}, {"frequency_cm-1": 603, "symmetry": "A′ (⊥ b)", "relative_intensity": 1, "raman_active": true, "kinetic_energy": "O 92%", "motion": "bends BO₃ groups"}, {"frequency_cm-1": 609, "symmetry": "A″ (∥ b)", "relative_intensity": 0, "raman_active": true, "kinetic_energy": "O 93%", "motion": "bends BO₃ groups"}, {"frequency_cm-1": 624, "symmetry": "A′ (⊥ b)", "relative_intensity": 1, "raman_active": true, "kinetic_energy": "O 90%", "motion": "bends BO₃ groups"}, {"frequency_cm-1": 736, "symmetry": "A′ (⊥ b)", "relative_intensity": 5, "raman_active": true, "kinetic_energy": "B 80%, O 20%", "motion": "bends BO₃ groups"}, {"frequency_cm-1": 751, "symmetry": "A″ (∥ b)", "relative_intensity": 1, "raman_active": true, "kinetic_energy": "B 81%, O 19%", "motion": "bends BO₃ groups"}, {"frequency_cm-1": 753, "symmetry": "A′ (⊥ b)", "relative_intensity": 9, "raman_active": true, "kinetic_energy": "B 80%, O 20%", "motion": "bends BO₃ groups"}, {"frequency_cm-1": 931, "symmetry": "A″ (∥ b)", "relative_intensity": 0, "raman_active": true, "kinetic_energy": "O 99%", "motion": "stretches B–O symmetrically"}, {"frequency_cm-1": 932, "symmetry": "A′ (⊥ b)", "relative_intensity": 0, "raman_active": true, "kinetic_energy": "O 99%", "motion": "stretches B–O symmetrically"}, {"frequency_cm-1": 939, "symmetry": "A′ (⊥ b)", "relative_intensity": 0, "raman_active": true, "kinetic_energy": "O 100%", "motion": "stretches B–O symmetrically"}, {"frequency_cm-1": 1218, "symmetry": "A′ (⊥ b)", "relative_intensity": 87, "raman_active": true, "kinetic_energy": "B 75%, O 24%", "motion": "stretches B–O antisymmetrically"}, {"frequency_cm-1": 1248, "symmetry": "A″ (∥ b)", "relative_intensity": 100, "raman_active": true, "kinetic_energy": "B 75%, O 25%", "motion": "stretches B–O antisymmetrically"}, {"frequency_cm-1": 1251, "symmetry": "A′ (⊥ b)", "relative_intensity": 51, "raman_active": true, "kinetic_energy": "B 73%, O 27%", "motion": "stretches B–O antisymmetrically"}, {"frequency_cm-1": 1279, "symmetry": "A″ (∥ b)", "relative_intensity": 7, "raman_active": true, "kinetic_energy": "B 74%, O 26%", "motion": "stretches B–O antisymmetrically"}, {"frequency_cm-1": 1294, "symmetry": "A′ (⊥ b)", "relative_intensity": 2, "raman_active": true, "kinetic_energy": "B 73%, O 27%", "motion": "stretches B–O antisymmetrically"}, {"frequency_cm-1": 1342, "symmetry": "A″ (∥ b)", "relative_intensity": 1, "raman_active": true, "kinetic_energy": "B 71%, O 29%", "motion": "stretches B–O antisymmetrically"}]}, "structure": {"cell": {"a": 8.147, "b": 16.047, "c": 3.628, "beta": 101.4}, "sites": [["Ca", "4b", 0, 0.1144, 0], ["Ca", "4b", 0.1287, 0.3186, 0.3381], ["La", "2a", 0.3532, 0, 0.6652], ["B", "2a", 0.7412, 0, 0.3764], ["B", "4b", 0.3128, 0.1958, 0.7578], ["O", "2a", 0.1734, 0, 0.0818], ["O", "2a", 0.5683, 0, 0.279], ["O", "4b", 0.1601, 0.1687, 0.5588], ["O", "4b", 0.322, 0.2707, 0.9453], ["O", "4b", 0.326, 0.4252, 0.4247], ["O", "4b", 0.4554, 0.1485, 0.7631]], "relaxed_in": "r²SCAN", "starting_structure": "a measured one from the Crystallography Open Database"}, "ground_state": {"method": "r²SCAN", "program": "dft", "energy_above_hull_meV_per_atom": 1, "magnetic_order": "none"}, "notes_on_the_results": {"notes": ["The second strongest line, at 1218 cm⁻¹, is 87% as strong as the strongest, so a small error could make them change places.", "The Born charges, as means over directions and each element's atoms, are 2.41 for Ca, 3.89 for La, 1.98 for B and −1.95 for O. A line's dipole needn't follow from the mean Born charges, since their principal values run from 0.39 to 3.12 for B and from −3.05 to −1.32 for O.", "The lowest vibration at Γ, at 23 cm⁻¹, is too near zero to tell whether the crystal would distort."]}, "run_times": {"this_property": ["r²SCAN DFPT Γ-point phonons, permittivity and Born charges with their ground state (18 atoms, 48 k-points, further k-points of its own for the field's response): 48 s on 16 vCPUs (AMD EPYC)."]}}